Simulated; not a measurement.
{"material": "GaN with Mg on 16.7% of the cation sites and Hf on 16.7% of the cation sites, as a (0001) film at -2% biaxial strain", "series": ["GaN with 8 Mg on cation sites and 8 X on cation sites, in a cell of 48 formula units, as a film at -2% strain: the element X changes", "GaN with n Mg on cation sites and n Hf on cation sites, in a cell of 48 formula units, as a film at -2% strain: the number n changes", "GaN with 8 Mg on cation sites and 8 Hf on cation sites, in a cell of 48 formula units, as a film: the strain changes", "GaN with 8 X on cation sites and 8 Hf on cation sites, in a cell of 48 formula units, as a film at -2% strain: the element X changes"], "method": "Plane-wave PAW DFT in our DFT code, with static nuclei, in a neutral periodic cell of 48 formula units, Ga32Mg8Hf8N48. Structures were searched with the learned potential PET-MAD, which also proposed the steps, and relaxed on r²SCAN+rVV10's forces at the k-point (¼, ¼, ¼). Values in r²SCAN, PBEsol and LDA are each relaxed again in that functional, on its own lattice, and HSE06's are single points on the r²SCAN+rVV10 structures. Energies, gaps and charges are taken on four k-points that include Γ, after a search for lower electronic states, which also tries spin in the main method, and in the others if the gap is narrow. A gap is between the last filled and the first empty level there, a defect's included. The smooth cutoff is centred at 570 eV, or 510 eV in HSE06. The film is a bulk cell with no surfaces, whose plane is held at this strain from the same composition's stress-free wurtzite phase (positive is tensile). Its height is free. The cations are in one fixed quasi-random arrangement. Coordinations are Hoppe's effective ones, with their weighted bond lengths. The layered structure is the wurtzite's own cell, relaxed with each column's mean buckling held at zero, so it needn't be a minimum. Two cells' levels are lined up by the mean electrostatic potential at their N atoms. There is no vibrational, surface or interface energy.", "known_errors": ["The checks against measurements give mean differences, for r²SCAN+rVV10 unless another method is named. Our marks were set beforehand. A value's is in brackets, and changes between compositions or stresses have to be within 50% of their size, with 80% going the right way.", "The lattice constant a, against AlScN and GaScN films: 0.8% off on 13 values (mark 1%); the changes are 31% off; 9 of 9 go the right way. This met our marks.", "The ratio c/a, against AlScN, AlBN, GaScN and ZnMgO films: 0.9% off on 20 values (mark 1.5%); the changes are 33% off; 12 of 12 go the right way. This met our marks.", "The HSE06 gap, against AlScN, AlBN, AlYN and ZnMgO films: 12% off on 13 values (mark 10%); the changes are 39% off; 7 of 8 go the right way. This missed our marks.", "The dopant's share past which rock salt is lower than wurtzite, against where it first appears in films: 33% off on 4 values (mark 25%). This missed our marks. It's 49% against 35 to 40% in AlScN, 37% against 58% in ZnMgO, and 19% against 30% in AlCrN.", "Other dopants weren't checked, nor the effects of vacancies or strain.", "VASP's r²SCAN+rVV10 differs by 1% on 7 energies (of 339 meV per formula unit on average).", "In undoped crystals, on 33 energies (of 350 meV per formula unit on average), the differences from the RPA are 3% for r²SCAN+rVV10, 5% for r²SCAN, 9% for PBEsol, 6% for LDA and 4% for HSE06.", "A doped cell's stress-free phases are searched twice, the second time harder. So a lower form may remain.", "Another quasi-random arrangement of the dopants changed 36 energies between phases by 5% on average, and 27 meV per formula unit at most."], "energy_over_the_wurtzite_phase_meV_per_formula_unit": {"layered hexagonal (held flat)": {"r²SCAN+rVV10": 462.5, "r²SCAN": 455.9, "PBEsol": 438.7, "LDA": 459.7, "HSE06": 464.7, "methods_agree_on_the_sign": "yes"}}, "lowest_of_these": {"r²SCAN+rVV10": "wurtzite", "r²SCAN": "wurtzite", "PBEsol": "wurtzite", "LDA": "wurtzite", "HSE06": "wurtzite"}, "changes": {"from": "GaN with Mg on 16.7% of the cation sites and Hf on 16.7% of the cation sites, as a (0001) film at 0% biaxial strain", "the layered hexagonal (held flat) phase's energy over the wurtzite phase's, in meV per formula unit": {"r²SCAN+rVV10": 118.2, "r²SCAN": 109.6, "PBEsol": 113.0, "LDA": 121.3, "HSE06": 111.8, "methods_agree_on_the_sign": "yes"}, "the wurtzite phase's gap, in eV": {"r²SCAN+rVV10": 0.02, "r²SCAN": 0.02, "PBEsol": 0.01, "LDA": 0.01, "HSE06": 0.02, "methods_agree_on_the_sign": "too close to tell"}, "the wurtzite phase's last filled and first empty levels, in eV": {"HSE06": [0.06, 0.08]}}, "phases": {"wurtzite": {"search": "PET-MAD relaxed 17 starts, of which 17 kept this phase, and r²SCAN+rVV10 refined 1.", "r²SCAN+rVV10": {"a_A": 3.213, "c_A": 5.297, "c_over_a": 1.649, "mean_u": 0.3756, "least_and_most_buckling_of_a_column_A": [0.53, 0.73], "volume_per_cation_site_A3": 23.67, "by_element": {"Ga": {"coordination": 3.9, "bond_A": 1.94, "bader_charge_e": 1.65}, "Mg": {"coordination": 4.0, "bond_A": 2.041, "bader_charge_e": 1.69}, "Hf": {"coordination": 4.0, "bond_A": 2.029, "bader_charge_e": 2.31}, "N": {"coordination": 3.9, "bond_A": 1.969, "bader_charge_e": -1.77}}, "mean_stress_in_the_plane_GPa": -6.9}, "r²SCAN": {"a_A": 3.219, "c_A": 5.31}, "PBEsol": {"a_A": 3.217, "c_A": 5.308}, "LDA": {"a_A": 3.187, "c_A": 5.261}, "gap_eV": {"r²SCAN+rVV10": 2.12, "r²SCAN": 2.12, "PBEsol": 1.64, "LDA": 1.82, "HSE06": 2.92}}, "layered hexagonal (held flat)": {"r²SCAN+rVV10": {"a_A": 3.213, "c_A": 5.096, "c_over_a": 1.586, "mean_u": 0.5, "least_and_most_buckling_of_a_column_A": [0.0, 0.0], "volume_per_cation_site_A3": 22.77, "by_element": {"Ga": {"coordination": 3.1, "bond_A": 1.833, "bader_charge_e": 1.67}, "Mg": {"coordination": 3.4, "bond_A": 1.951, "bader_charge_e": 1.7}, "Hf": {"coordination": 4.0, "bond_A": 2.011, "bader_charge_e": 2.33}, "N": {"coordination": 3.2, "bond_A": 1.874, "bader_charge_e": -1.78}}, "mean_stress_in_the_plane_GPa": -28.6}, "r²SCAN": {"a_A": 3.219, "c_A": 5.189}, "PBEsol": {"a_A": 3.217, "c_A": 5.115}, "LDA": {"a_A": 3.187, "c_A": 5.051}, "gap_eV": {"r²SCAN+rVV10": 1.97, "r²SCAN": 1.92, "PBEsol": 1.52, "LDA": 1.69, "HSE06": 2.72}, "last_filled_and_first_empty_levels'_shifts_from_the_wurtzite_phase_eV": {"HSE06": [0.33, 0.13]}}}, "r²SCAN+rVV10_structure_of_the_wurtzite_phase": {"cell_A": [[9.638, 0.0, 0.0], [0.0, 11.129, 0.0], [0.0, 0.0, 10.595]], "fractional_positions": {"Ga": "0.9942 0.0056 0.9956; 0.1683 0.2423 0.0003; 0.0035 0.1624 0.2484; 0.9958 0.0053 0.5017; 0.1639 0.2477 0.5028; 0.0006 0.1679 0.7483; 0.1683 0.4107 0.7468; 0.9951 0.6707 0.2583; 0.1637 0.9293 0.2517; 0.9983 0.4964 0.5118; 0.9924 0.6673 0.7457; 0.1674 0.9273 0.7491; 0.3289 0.1655 0.2546; 0.5020 0.4071 0.2536; 0.5043 0.2436 0.5046; 0.3358 0.4962 0.0014; 0.5047 0.7546 0.9884; 0.5025 0.9269 0.2542; 0.5108 0.7590 0.5094; 0.4978 0.9160 0.7492; 0.8317 0.2406 0.9927; 0.6678 0.1580 0.2549; 0.6681 0.9981 0.5020; 0.8335 0.2443 0.5054; 0.6658 0.1629 0.7428; 0.8280 0.4122 0.7456; 0.6610 0.5012 0.9907; 0.8340 0.9229 0.2526; 0.6719 0.4998 0.5107; 0.8313 0.7556 0.5066; 0.6676 0.6679 0.7503; 0.8350 0.9213 0.7524", "Mg": "0.1685 0.4084 0.2512; 0.3371 0.0011 0.9985; 0.3373 0.0061 0.4971; 0.3338 0.1622 0.7429; 0.5015 0.4141 0.7474; 0.3370 0.6668 0.7582; 0.6685 0.9949 0.9949; 0.8264 0.7576 0.9948", "Hf": "0.9979 0.4947 0.9930; 0.1562 0.7599 0.9929; 0.1664 0.7577 0.5083; 0.5017 0.2473 0.9982; 0.3336 0.6700 0.2368; 0.3360 0.4945 0.4997; 0.8350 0.4089 0.2538; 0.6694 0.6694 0.2498", "N": "0.9975 0.0009 0.1846; 0.1642 0.2410 0.1834; 0.9976 0.1682 0.4341; 0.1572 0.4168 0.4435; 0.9988 0.0041 0.6843; 0.1577 0.2515 0.6840; 0.0005 0.1714 0.9345; 0.1742 0.4120 0.9365; 0.9974 0.5073 0.1877; 0.1539 0.7573 0.1914; 0.9951 0.6631 0.4434; 0.1551 0.9217 0.4335; 0.9976 0.4987 0.6963; 0.1576 0.7541 0.6994; 0.9936 0.6624 0.9296; 0.1589 0.9276 0.9328; 0.3338 0.9997 0.1975; 0.5032 0.2445 0.1958; 0.3326 0.1814 0.4356; 0.5160 0.4132 0.4363; 0.3333 0.9885 0.6855; 0.5087 0.2456 0.6823; 0.3306 0.1721 0.9376; 0.4978 0.4212 0.9426; 0.3433 0.4946 0.1909; 0.5045 0.7603 0.1816; 0.3405 0.6719 0.4333; 0.5101 0.9132 0.4351; 0.3249 0.4983 0.6855; 0.5077 0.7494 0.6867; 0.3317 0.6649 0.9613; 0.4996 0.9100 0.9301; 0.6686 0.9992 0.1920; 0.8332 0.2406 0.1819; 0.6709 0.1644 0.4378; 0.8350 0.4146 0.4468; 0.6688 0.9973 0.6849; 0.8341 0.2483 0.6873; 0.6715 0.1671 0.9272; 0.8227 0.4095 0.9357; 0.6649 0.4948 0.1837; 0.8392 0.7555 0.1938; 0.6705 0.6651 0.4429; 0.8354 0.9170 0.4387; 0.6747 0.5049 0.6889; 0.8326 0.7533 0.6885; 0.6614 0.6618 0.9365; 0.8430 0.9220 0.9305"}}, "run_times": ["one phase's search with PET-MAD, and its r²SCAN+rVV10 relaxations in our DFT code, 2 runs (96 atoms): 219 to 232 s each on 8 vCPUs (AMD EPYC).", "one phase's r²SCAN+rVV10 relaxations in our DFT code as a clamped film, with starts and steps from PET-MAD (96 atoms): 175 s on 8 vCPUs (Intel Xeon).", "one route's r²SCAN+rVV10 relaxations and elastic bands in our DFT code, with starts and steps from PET-MAD (96 atoms): 1,054 s on 8 vCPUs (AMD EPYC 9755).", "r²SCAN+rVV10 single points in our DFT code, with a search for lower electronic states and Bader charges (96 atoms): 860 s on 8 vCPUs (AMD EPYC 9755).", "the phases, bands and saddle relaxed again in r²SCAN, in our DFT code, with steps from PET-MAD (96 atoms): 1,023 s on 8 vCPUs (AMD EPYC 9755).", "r²SCAN single points in our DFT code, with a search for lower electronic states (96 atoms): 323 s on 8 vCPUs (AMD EPYC 9755).", "the phases, bands and saddle relaxed again in PBEsol, in our DFT code, with steps from PET-MAD (96 atoms): 814 s on 8 vCPUs (AMD EPYC 9755).", "PBEsol single points in our DFT code, with a search for lower electronic states (96 atoms): 83 s on 8 vCPUs (AMD EPYC 9755).", "the phases, bands and saddle relaxed again in LDA, in our DFT code, with steps from PET-MAD (96 atoms): 821 s on 8 vCPUs (AMD EPYC 9755).", "LDA single points in our DFT code, with a search for lower electronic states (96 atoms): 81 s on 8 vCPUs (AMD EPYC 9755).", "HSE06 single points in our DFT code, with a search for lower electronic states (96 atoms): 35 s on one H100."]}